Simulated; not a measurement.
{"series": "Loss of OH2 from MCl2(OH2) as a neutral molecule, in the gas", "what_changes": "the central atom, M", "about": "These values are gathered from the members' own records, and the series may have further members that aren't given here. A pair of members is compared in the methods that have both. The methods disagree on it if two put it in opposite orders, each by more than any stated margin, and it's otherwise too close to tell if one is within that margin. Signs are counted likewise. A percentage is null where the mean size is within the margin. Agreement between methods doesn't show that they're right.", "quantities": [{"quantity": "the reaction's enthalpy at 298 K, in kJ/mol", "methods_and_checks": ["Single points, in Gaussian bases, on PBE0-D3(BJ) structures, with shared vibrational and spin–orbit terms. CCSD(T) is in a triple-zeta basis, with MP2's correction to quadruple zeta. A member may never have been made. The check that follows covers only the members that are marked as within it. On 25 measured binding enthalpies of neutral ligands (mostly CO on transition metals, and amines and ethers on group 13), ωB97M-V is off by a mean of 13 kJ/mol (12%), and misses the marks that were set beforehand."], "members": [{"member": "CoCl2(OH2)", "note": "It's within the check.", "ωB97M-V": 64.4, "PBE0-D3(BJ)": 64.8, "r²SCAN-D4": 63.5, "ωB97M(2)": 62.9, "CCSD(T)": 67.2}, {"member": "NiCl2(OH2)", "note": "It's within the check. The DFT code warned of NiCl2 in CCSD(T) (reference not lowest), so that method's value is less sure.", "ωB97M-V": 77.3, "PBE0-D3(BJ)": 74.3, "r²SCAN-D4": 74.2, "ωB97M(2)": 74.4, "CCSD(T)": 76.4}, {"member": "ZnCl2(OH2)", "ωB97M-V": 54.4, "PBE0-D3(BJ)": 52.6, "r²SCAN-D4": 57.6, "ωB97M(2)": 54.3, "CCSD(T)": 57.4}, {"member": "SiCl2(OH2)", "ωB97M-V": 48.2, "PBE0-D3(BJ)": 50.5, "r²SCAN-D4": 50.4, "ωB97M(2)": 44.8, "CCSD(T)": 39.9}, {"member": "GeCl2(OH2)", "ωB97M-V": 54.6, "PBE0-D3(BJ)": 54.7, "r²SCAN-D4": 57.5, "ωB97M(2)": 51.8, "CCSD(T)": 47.6}, {"member": "SnCl2(OH2)", "ωB97M-V": 65.6, "PBE0-D3(BJ)": 63.6, "r²SCAN-D4": 68.1, "ωB97M(2)": 63.0, "CCSD(T)": 59.9}], "agreement": {"margin": 4.0, "all methods": {"on_each_member's_sign": {"agree": 6, "disagree": 0}, "on_each_pair's_order": {"agree": 11, "disagree": 1, "too_close_to_tell": 3}}, "PBE0-D3(BJ) against ωB97M-V": {"on_each_member's_sign": {"agree": 6, "disagree": 0}, "on_each_pair's_order": {"agree": 12, "disagree": 0, "too_close_to_tell": 3}, "mean_difference": -0.667, "mean_absolute_difference_as_percent_of_the_mean_size": 2.6, "mean_absolute_difference_in_changes_between_members_as_percent_of_their_mean_size": 18.8}, "r²SCAN-D4 against ωB97M-V": {"on_each_member's_sign": {"agree": 6, "disagree": 0}, "on_each_pair's_order": {"agree": 13, "disagree": 0, "too_close_to_tell": 2}, "mean_difference": 1.13, "mean_absolute_difference_as_percent_of_the_mean_size": 4.1, "mean_absolute_difference_in_changes_between_members_as_percent_of_their_mean_size": 22.9}, "ωB97M(2) against ωB97M-V": {"on_each_member's_sign": {"agree": 6, "disagree": 0}, "on_each_pair's_order": {"agree": 13, "disagree": 0, "too_close_to_tell": 2}, "mean_difference": -2.22, "mean_absolute_difference_as_percent_of_the_mean_size": 3.6, "mean_absolute_difference_in_changes_between_members_as_percent_of_their_mean_size": 11.1}, "CCSD(T) against ωB97M-V": {"on_each_member's_sign": {"agree": 6, "disagree": 0}, "on_each_pair's_order": {"agree": 12, "disagree": 0, "too_close_to_tell": 3}, "mean_difference": -2.68, "mean_absolute_difference_as_percent_of_the_mean_size": 7.6, "mean_absolute_difference_in_changes_between_members_as_percent_of_their_mean_size": 48.0}}}, {"quantity": "the length of the bond that breaks, in Å", "methods_and_checks": ["Relaxed in PBE0-D3(BJ), in the DFT code. On 33 measured gas-phase bond lengths, PBE0-D3(BJ) is off by a mean of 0.009 Å (0.5%), and passes the marks that were set beforehand."], "members": [{"member": "CoCl2(OH2)", "PBE0-D3(BJ)": 2.068}, {"member": "NiCl2(OH2)", "PBE0-D3(BJ)": 2.021}, {"member": "ZnCl2(OH2)", "PBE0-D3(BJ)": 2.136}, {"member": "SiCl2(OH2)", "PBE0-D3(BJ)": 2.09}, {"member": "GeCl2(OH2)", "PBE0-D3(BJ)": 2.232}, {"member": "SnCl2(OH2)", "PBE0-D3(BJ)": 2.382}]}]}